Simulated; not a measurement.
{"material": "amorphous SiO₂/largely crystalline HfO₂ with an oxide layer of 75% Rb and 25% U", "family": "dipole layers between amorphous silica and largely crystalline hafnia", "design": {"dopant": "Rb", "codopant": "U", "share": 25}, "added_cations_1e14_per_cm2": {"Rb": 5.44, "U": 1.81}, "method": "Learned potentials made this structure. NEP89 quenched the two films, and PET-MAD relaxed them, and then, with every mass set to 25 u, melted the middle of the stack at 5000 K, held it at 3200 K for 4.5 ps, cooled it to 1400 K in 9 ps and then to 100 K, and relaxed it. r²SCAN at 500 eV (PAW, Γ point, dipole correction) then relaxed it for up to 12 steps, towards 0.12 eV/Å. Atoms tagged 0 stayed where the potentials put them, and those tagged 2 moved as one body. The undoped stacks' and crystalline oxides' values were calculated beforehand in the DFT code, with the same PAW files. A threshold shift is the vacuum step of a blank, which is the same stack with a layer of HfO₂, less this stack's.", "check_against_measurements": "This method missed its check: for six elements, differences between mean shifts were 0.32 V off, where 0.25 was allowed and predicting no change gives 0.44. That supports a large change's direction, and not its size. The other quantities are unchecked. No measured shift was compared for Rb. No measured shift was compared for U.", "limits": "There is no silicon channel, gate metal or fixed charge, and the layer was put at the interface by hand. The potentials have no explicit long-range electrostatics. PET-MAD's energies favour large dipoles more than r²SCAN's do, so it probably exaggerates differences between layers. The slab's free faces can set its gap. The melt's height is fixed by an assumed volume for each oxide, which the added thickness mostly repeats.", "note": "This is one small glass. Its step scatters from glass to glass by 0.6 to 1.2 V, depending on the layer, so only the mean of many is a prediction. A state's shares are as the DFT code divides it among the atoms, and another division would give other shares.", "zero_of_the_shifts": "The blank only adds HfO₂ to HfO₂, which should shift nothing, yet its vacuum step lies 0.26 ± 0.05 V from that of the stack with no layer, for an unknown cause. So the zero of these shifts is unsure by about that much, and those from the blank were mostly more negative than the measured ones.", "threshold_shift_of_all_cells_V": {"mean": -1.321, "standard_error": 0.109, "cells": 113, "mean_from_the_stack_with_no_layer": -1.048}, "r2SCAN": {"vacuum_step_hafnia_less_silica_eV": -2.251, "slab_gap_eV": 0.381, "highest_filled_state_shares": {"Si": 0.06, "O": 0.93, "Hf": 0.0, "U": 0.0, "Rb": 0.01}, "lowest_empty_state_shares": {"Si": 0.0, "O": 0.11, "Hf": 0.01, "U": 0.88, "Rb": 0.0}, "threshold_shift_V": 0.858, "largest_force_left_eV_per_angstrom": 0.115, "dopants": {"Rb": {"effective_coordination_number": 5.92, "oxygen_bond_angstrom": 2.929, "share_of_its_oxygens_on_Si": 0.61, "share_of_its_oxygens_on_Hf": 0.32}, "U": {"effective_coordination_number": 4.73, "oxygen_bond_angstrom": 2.036, "share_of_its_oxygens_on_Si": 0.0, "share_of_its_oxygens_on_Hf": 0.75}}, "Si_O_Si_bridges": 47, "oxygens_on_one_Si": 3, "O_O_bonds": 0}, "structure_from_the_learned_potentials": {"cell_angstrom": [10.5, 10.5, 30.0], "elements": "Si O O O O O O O O O Si Si O Si O O O O O Si O O Si Si Si O O Si O O O O O Si Si Si Si O O O Si O Si O O Si O Si O O O O O O O Si Si O O Si O Si Si O O Si O O O O O Si Hf Hf O Hf Hf O O O Hf O Hf O O O O O O O O O O O Hf Hf O O O O O O O O O O O Hf O O O Hf O Hf Hf O Hf O O Hf O Hf Hf O O Hf O O Hf O O Hf Hf O Hf O O O Hf O Hf O O Hf U Rb Rb Rb O Rb O O O O Rb O U Rb O O O", "tags": "01001000000011111010000110011010001111010101011010101011001001100001111011121212221222222221112211222112122112121211121212221112211121211112122111111111111111111", "positions_angstrom": [[1.001, 0.464, 6.479], [0.813, 9.065, 10.076], [0.733, 9.462, 5.852], [10.414, 1.648, 6.137], [3.155, 9.314, 12.787], [9.079, 9.995, 8.816], [3.467, 5.588, 7.691], [7.79, 6.24, 5.491], [2.524, 7.428, 5.866], [0.857, 7.606, 7.804], [3.625, 1.691, 6.942], [9.263, 5.832, 6.074], [10.424, 0.901, 10.445], [4.456, 9.878, 12.016], [6.761, 2.092, 12.663], [5.849, 4.134, 11.537], [7.138, 6.538, 11.904], [1.061, 4.887, 8.04], [0.822, 0.109, 12.909], [0.24, 6.236, 8.434], [2.949, 3.075, 7.429], [9.174, 3.035, 8.17], [0.988, 7.881, 6.201], [7.194, 4.979, 11.371], [2.478, 3.695, 11.512], [4.939, 6.402, 5.543], [7.831, 2.153, 6.113], [0.336, 1.31, 11.923], [0.91, 7.985, 12.364], [4.55, 7.909, 7.623], [5.127, 1.975, 10.296], [6.599, 3.22, 8.17], [0.977, 0.293, 8.085], [2.572, 4.368, 8.303], [8.15, 2.593, 12.013], [0.099, 10.257, 9.324], [1.316, 7.642, 10.72], [7.546, 8.977, 10.681], [10.41, 6.859, 5.481], [5.597, 8.671, 12.325], [3.802, 6.824, 6.658], [8.054, 2.366, 10.41], [9.294, 2.764, 6.547], [7.808, 4.856, 9.859], [5.089, 1.95, 6.275], [6.48, 7.863, 11.206], [2.731, 3.94, 9.885], [7.906, 3.385, 9.148], [9.437, 1.833, 12.654], [3.947, 0.714, 8.176], [4.77, 0.831, 12.602], [9.305, 6.053, 7.698], [1.428, 2.444, 11.794], [6.349, 5.993, 7.653], [1.962, 4.914, 12.325], [5.25, 2.417, 11.871], [7.565, 9.588, 9.147], [6.233, 4.165, 5.716], [2.808, 7.27, 10.585], [6.339, 5.727, 6.046], [6.504, 0.295, 8.921], [4.978, 0.633, 9.419], [1.594, 9.186, 13.224], [2.498, 0.951, 6.031], [7.126, 8.416, 8.128], [6.422, 2.822, 6.584], [9.533, 4.225, 5.821], [8.308, 4.196, 12.319], [5.684, 7.232, 9.957], [0.226, 6.54, 10.04], [4.431, 9.949, 10.395], [5.906, 7.376, 8.358], [1.743, 3.12, 20.418], [8.734, 2.861, 20.352], [0.159, 1.826, 20.047], [8.747, 7.094, 24.09], [5.302, 8.122, 20.399], [1.743, 8.348, 22.506], [9.16, 7.483, 14.828], [1.746, 0.374, 22.701], [3.496, 9.76, 22.99], [5.246, 8.348, 22.508], [6.947, 5.577, 19.033], [10.499, 5.944, 24.514], [3.496, 3.137, 24.461], [8.746, 5.622, 22.704], [10.496, 8.384, 24.463], [5.244, 3.098, 22.504], [6.992, 3.136, 24.46], [6.995, 8.387, 24.465], [3.497, 0.697, 24.514], [0.244, 7.009, 20.26], [10.217, 5.842, 17.028], [8.532, 9.529, 19.01], [3.496, 4.509, 22.989], [10.496, 9.759, 22.992], [5.332, 6.92, 18.67], [3.572, 9.485, 20.771], [10.497, 3.136, 24.459], [6.995, 0.697, 24.519], [1.746, 3.099, 22.504], [6.958, 9.483, 20.93], [10.414, 4.255, 20.851], [3.497, 5.946, 24.517], [8.69, 6.817, 18.895], [8.745, 8.348, 22.508], [5.248, 0.373, 22.7], [10.219, 0.213, 18.78], [6.978, 6.972, 20.612], [5.245, 5.623, 22.701], [5.391, 1.55, 18.778], [6.996, 9.759, 22.994], [0.535, 0.639, 16.994], [1.748, 7.094, 24.088], [5.212, 2.982, 20.329], [1.65, 4.473, 18.865], [6.967, 0.336, 19.354], [8.745, 0.372, 22.705], [10.404, 8.694, 17.565], [5.247, 1.844, 24.088], [3.431, 6.898, 20.402], [8.746, 1.845, 24.089], [5.245, 7.094, 24.09], [6.994, 5.948, 24.514], [7.547, 8.808, 16.485], [3.758, 0.221, 18.916], [6.997, 1.739, 20.766], [10.497, 0.697, 24.515], [1.747, 1.846, 24.088], [7.282, 5.842, 17.002], [10.459, 9.493, 20.798], [1.596, 9.44, 16.812], [6.994, 4.51, 22.989], [3.253, 1.845, 20.043], [10.497, 4.51, 22.989], [5.4, 9.501, 18.898], [6.98, 4.237, 20.789], [3.518, 4.213, 20.875], [8.789, 8.149, 20.435], [1.749, 5.624, 22.698], [10.332, 5.457, 19.019], [3.492, 8.388, 24.46], [8.745, 3.098, 22.506], [1.766, 8.393, 20.251], [8.81, 7.374, 16.705], [2.756, 2.112, 14.916], [5.001, 8.218, 16.13], [10.314, 5.63, 13.393], [1.738, 10.056, 19.033], [4.048, 6.261, 12.744], [5.255, 4.351, 18.856], [3.813, 3.097, 12.31], [3.378, 10.432, 16.991], [1.596, 8.994, 14.834], [8.19, 3.225, 16.31], [3.569, 5.374, 16.867], [3.492, 5.847, 18.634], [8.269, 9.757, 13.665], [8.532, 1.518, 18.692], [2.397, 7.7, 18.208], [8.686, 4.238, 18.874]]}, "structure_after_r2SCAN": {"cell_angstrom": [10.5, 10.5, 30.0], "elements": "Si O O O O O O O O O Si Si O Si O O O O O Si O O Si Si Si O O Si O O O O O Si Si Si Si O O O Si O Si O O Si O Si O O O O O O O Si Si O O Si O Si Si O O Si O O O O O Si Hf Hf O Hf Hf O O O Hf O Hf O O O O O O O O O O O Hf Hf O O O O O O O O O O O Hf O O O Hf O Hf Hf O Hf O O Hf O Hf Hf O O Hf O O Hf O O Hf Hf O Hf O O O Hf O Hf O O Hf U Rb Rb Rb O Rb O O O O Rb O U Rb O O O", "tags": "01001000000011111010000110011010001111010101011010101011001001100001111011121212221222222221112211222112122112121211121212221112211121211112122111111111111111111", "positions_angstrom": [[1.001, 0.464, 6.479], [0.806, 9.098, 10.096], [0.733, 9.462, 5.852], [10.414, 1.648, 6.137], [3.064, 9.426, 12.815], [9.079, 9.995, 8.816], [3.467, 5.588, 7.691], [7.79, 6.24, 5.491], [2.524, 7.428, 5.866], [0.857, 7.606, 7.804], [3.625, 1.691, 6.942], [9.263, 5.832, 6.074], [10.368, 0.954, 10.386], [4.404, 9.928, 12.021], [6.826, 2.19, 12.697], [5.922, 4.158, 11.507], [7.107, 6.582, 11.896], [1.061, 4.887, 8.04], [0.646, 0.022, 12.814], [0.24, 6.236, 8.434], [2.949, 3.075, 7.429], [9.174, 3.035, 8.17], [0.988, 7.881, 6.201], [7.245, 5.047, 11.347], [2.48, 3.598, 11.482], [4.939, 6.402, 5.543], [7.831, 2.153, 6.113], [0.34, 1.297, 11.856], [0.94, 7.872, 12.266], [4.55, 7.909, 7.623], [5.166, 1.992, 10.291], [6.599, 3.22, 8.17], [0.977, 0.293, 8.085], [2.572, 4.368, 8.303], [8.212, 2.707, 12.012], [0.09, 10.27, 9.313], [1.292, 7.62, 10.632], [7.497, 9.018, 10.696], [10.41, 6.859, 5.481], [5.494, 8.676, 12.311], [3.802, 6.824, 6.658], [8.057, 2.401, 10.433], [9.294, 2.764, 6.547], [7.844, 4.875, 9.84], [5.089, 1.95, 6.275], [6.433, 7.898, 11.209], [2.744, 3.926, 9.882], [7.906, 3.385, 9.148], [9.536, 1.985, 12.616], [3.947, 0.714, 8.176], [4.835, 0.861, 12.61], [9.305, 6.053, 7.698], [1.658, 2.176, 11.731], [6.349, 5.993, 7.653], [1.794, 4.707, 12.338], [5.318, 2.482, 11.845], [7.565, 9.588, 9.147], [6.233, 4.165, 5.716], [2.771, 7.232, 10.425], [6.339, 5.727, 6.046], [6.504, 0.295, 8.921], [4.981, 0.649, 9.416], [1.469, 9.14, 13.101], [2.498, 0.951, 6.031], [7.126, 8.416, 8.128], [6.422, 2.822, 6.584], [9.533, 4.225, 5.821], [8.365, 4.308, 12.333], [5.66, 7.254, 9.954], [0.168, 6.549, 10.02], [4.372, 10.003, 10.406], [5.906, 7.376, 8.358], [0.707, 3.294, 19.903], [7.721, 3.052, 19.816], [-0.858, 2.035, 19.49], [7.722, 7.306, 23.56], [4.3, 8.329, 19.889], [0.718, 8.56, 21.976], [8.666, 7.734, 14.435], [0.722, 0.585, 22.17], [2.471, 9.972, 22.459], [4.221, 8.56, 21.978], [5.947, 5.784, 18.468], [9.474, 6.156, 23.983], [2.471, 3.349, 23.93], [7.721, 5.833, 22.174], [9.471, 8.596, 23.932], [4.219, 3.309, 21.974], [5.967, 3.348, 23.93], [5.97, 8.598, 23.935], [2.472, 0.909, 23.984], [-0.777, 7.202, 19.806], [9.26, 5.972, 16.543], [7.464, 9.705, 18.446], [2.471, 4.721, 22.459], [9.471, 9.971, 22.462], [4.287, 7.102, 18.191], [2.56, 9.699, 20.268], [9.472, 3.348, 23.928], [5.97, 0.909, 23.989], [0.722, 3.311, 21.974], [5.946, 9.706, 20.41], [9.387, 4.448, 20.336], [2.472, 6.158, 23.986], [7.702, 6.991, 18.384], [7.72, 8.56, 21.978], [4.223, 0.584, 22.17], [9.182, 0.374, 18.211], [5.977, 7.19, 20.071], [4.22, 5.835, 22.171], [4.366, 1.767, 18.284], [5.971, 9.971, 22.464], [-0.528, 0.688, 16.419], [0.723, 7.305, 23.558], [4.209, 3.195, 19.81], [0.64, 4.678, 18.385], [5.949, 0.549, 18.833], [7.72, 0.584, 22.175], [9.473, 8.826, 17.266], [4.222, 2.056, 23.558], [2.444, 7.12, 19.991], [7.721, 2.056, 23.559], [4.22, 7.306, 23.56], [5.969, 6.159, 23.984], [6.703, 8.959, 15.79], [2.756, 0.433, 18.484], [5.988, 1.95, 20.25], [9.472, 0.908, 23.984], [0.722, 2.058, 23.557], [6.282, 6.076, 16.488], [9.414, 9.71, 20.27], [0.692, 9.543, 16.449], [5.97, 4.722, 22.459], [2.256, 2.068, 19.59], [9.472, 4.721, 22.458], [4.396, 9.7, 18.386], [5.963, 4.449, 20.252], [2.499, 4.459, 20.321], [7.773, 8.359, 19.894], [0.724, 5.836, 22.167], [9.318, 5.656, 18.546], [2.467, 8.599, 23.929], [7.72, 3.31, 21.975], [0.723, 8.606, 19.758], [7.919, 7.548, 16.172], [2.667, 2.091, 14.548], [4.087, 8.342, 15.635], [10.466, 5.761, 13.81], [0.73, 10.311, 18.571], [3.955, 6.19, 12.495], [4.235, 4.55, 18.325], [3.888, 3.177, 12.285], [2.394, 10.646, 16.581], [1.268, 8.819, 14.669], [7.588, 3.508, 15.684], [2.504, 5.674, 16.461], [2.482, 6.009, 18.256], [7.915, 10.151, 13.516], [7.516, 1.712, 18.16], [1.393, 7.906, 17.829], [7.684, 4.426, 18.349]]}, "run_times": ["melt and quench of 2 cells with the learned potential PET-MAD, 64 runs (161 atoms): 2,244 to 7,553 s each on 4 vCPUs (AMD EPYC, Intel Xeon).", "r²SCAN relaxation, 122 runs (161 atoms): 326 to 2,683 s each on 16 vCPUs (AMD EPYC, Intel Xeon).", "HSE06 single point, 2 runs (161 atoms): 611 to 837 s each on 16 vCPUs (AMD EPYC)."]}